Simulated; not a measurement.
{"formula": "Ti3Pt4Sb4", "space_group": "I-42m", "property": "spin–orbit splittings at the band edges", "method": {"name": "r²SCAN with spin–orbit coupling", "program": "dft", "known_error": "In our tests on 11 semiconductors with no atom heavier than tellurium, r²SCAN's split-off energies were typically 5% under the measured ones (in Carrier and Wei, arXiv:cond-mat/0403409), while its gaps are usually too narrow, and its spin splittings have had only one test against measurement (Sakano et al., arXiv:1205.3005)."}, "notes": ["The bands, and so the gap, were made self-consistent with spin–orbit coupling, with no atom moved.", "Coordinates of k are in the reciprocal axes of the conventional cell."], "caution": "The crystal's structure or ground state is in some doubt; see the notes after the results.", "values": {"r²SCAN_gap_without_the_coupling_eV": 0.9, "r²SCAN_gap_with_the_coupling_eV": 0.86, "valence_top_at": "Γ", "conduction_bottom_at": "zone-boundary point k = (0, 0, 1)", "valence_spin_splitting_meV": 0, "valence_spin_splitting_coefficient_α_eV_Å": "under 0.05", "conduction_spin_splitting_meV": 0, "conduction_spin_splitting_coefficient_α_eV_Å": "under 0.05"}, "structure": {"cell": {"a": 6.207, "c": 12.18}, "sites": [["Ti", "2a", 0, 0, 0], ["Ti", "4d", 0, 0.5, 0.25], ["Pt", "8i", 0.2319, 0.2319, 0.1309], ["Sb", "4c", 0, 0.5, 0], ["Sb", "4e", 0, 0, 0.2684]], "relaxed_in": "r²SCAN", "starting_structure": "a calculated one from the Open Quantum Materials Database"}, "ground_state": {"method": "r²SCAN", "program": "dft", "energy_above_hull_meV_per_atom": 0, "magnetic_order": "none"}, "notes_on_the_results": {"notes": ["Without the coupling, neither edge is a threefold level that lies clear of the other bands, so no split-off energy is given.", "Spins at the valence edge: the band's two branches lie within 1 meV of each other. Near Γ they have no splitting that is linear in k, or one with a coefficient under 0.05 eV Å. The fit gives about 0.031, which is too small to be resolved here.", "Spins at the conduction edge: the band's two branches lie within 1 meV of each other. Near the zone-boundary point k = (0, 0, 1) they have no splitting that is linear in k, or one with a coefficient under 0.05 eV Å. The fit gives about 0.031, which is too small to be resolved here.", "The remaining notes are on the crystal's structure and ground state.", "Without spin–orbit coupling, a narrow gap in r²SCAN of a compound of Sb, Te, Hg or Tl can be too wide as well as too narrow."]}, "run_times": {"this_property": ["r²SCAN+SOC single point with band energies (11 atoms, 75 k-points, with a search for the band edges over many further k-points): 44 s on 16 vCPUs (AMD EPYC)."]}}